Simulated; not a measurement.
{"formula": "ScZrRu", "space_group": "Cmcm", "property": "optical response and colour of a metal", "method": {"name": "r²SCAN", "program": "dft", "known_error": "In our tests on 21 metals, its reflectance near 633 nm missed the measured one by 4 percentage points in the median, but by 19 to 28 in copper, TiN and AuAl₂, and in an earlier test by 38 in VN."}, "notes": ["The spectrum is that of independent particles, without local fields or spin–orbit coupling. The free electrons' damping isn't calculated, but taken as 0.1 eV. The transitions between bands are smeared by 0.1 eV, and their lifetimes, which would smooth peaks and dips, are left out.", "A reflectance is a flat surface's at normal incidence, and the colour is that of its mirror reflection in daylight. They and ε are means over polarisations. The film is free-standing and has that mean ε, and the sunlight is AM1.5G. The sphere is far smaller than the wavelength, and a value for a range is a mean over photon energy.", "The lowest plasmon is taken as the first energy at which ε₁ rises through zero with an ε₂ under 2, or under 5 if that zero is sharp. The strongest peak of energy loss can lie far higher. Over 8 eV ε₁ often grazes zero, so the plasmon can be many eV wide, and another zero could have counted. Its energy hasn't been tested against measurement."], "structure": {"cell": {"a": 3.322, "b": 14.212, "c": 4.852}, "sites": [["Sc", "4c", 0, 0.0729, 0.25], ["Zr", "4c", 0, 0.7776, 0.25], ["Ru", "4c", 0, 0.4204, 0.25]], "relaxed_in": "r²SCAN", "starting_structure": "a calculated one from the Alexandria database"}, "values": {"unscreened_plasma_energy_of_free_electrons_eV": 4.01, "least_unscreened_plasma_energy_over_polarisations_eV": 3.54, "polarisation_of_plasmon_and_onset": "along c", "lowest_plasmon_eV": 11.35, "interband_onset_eV": null, "reflectance_percent": {"450 nm": 51, "550 nm": 54, "633 nm": 57, "650 nm": 57}, "permittivity_at_633_nm": {"ε1": 1.3, "ε2": 25}, "interband_ε2": {"0.5 eV": 47, "0.75 eV": 37, "1 eV": 32, "1.25 eV": 31, "1.5 eV": 28, "2 eV": 24, "3 eV": 16, "5 eV": 12}, "colour_CIELAB": {"L*": 79, "a*": 0, "b*": 3, "C*": 3}, "sunlight_absorbed_by_an_opaque_piece_percent": 43, "daylight_through_a_10_nm_film_percent": 20, "width_of_hyperbolic_range_eV": 0.0, "absorption_of_a_small_sphere_in_water_um2_per_um3": {"400 to 700 nm": 13, "700 to 1350 nm": 4.5}, "mean_interband_ε2_from_800_to_2500_nm": 34}, "ground_state": {"method": "r²SCAN", "program": "dft", "energy_above_hull_meV_per_atom": 37, "magnetic_order": "none"}, "notes_on_the_results": {"notes": ["The free electrons' plasma energy is 4.01 eV (4.2 along a, 3.5 along b and 4.3 along c). The plasmon is given for light polarised along c, where the crystal conducts best. That polarisation's ε₁ first rises through zero at 1.02 eV, but with an ε₂ of 29 that is too damped to count as a plasmon. The lowest zero that is sharp, or has little loss, is the plasmon at 11.35 eV.", "For light polarised along c, the ε₂ of the transitions between bands is already over 1 at 0.3 eV, the lowest energy that is looked at, so no onset is given. A clear window, in which it stays under 1 just above the plasmon, is looked for only where the plasmon lies under 5 eV.", "At 633 nm, by axis, ε is −3.1 + 25i along a, 5.9 + 27i along b and 1.2 + 23i along c. Depending on the polarisation, it reflects 59% along a, 55% along b and 55% along c, a contrast of 4 points.", "The absorption of a small sphere of it in water has no strong, clear peak between 0.5 and 5 eV, but rises to 45 μm² per μm³ by 5 eV. The sphere's plasmon needs ε₁ near −3.5 and a small ε₂.", "From 1.44 eV to 3.08 eV, ε₁ is negative for one polarisation and positive for another, and that is the widest of several such stretches. But to count as hyperbolic it has to be larger in size than ε₂ in both, and no such range is 0.05 eV wide. Within that stretch it comes nearest at 2.04 eV, where ε is −3.1 + 23i along a, 5.4 + 27i along b and 0.71 + 21i along c."]}, "run_times": {"this_property": ["r²SCAN single point with independent-particle optics (6 atoms, 560 k-points, 280-point k-mesh for the optics, 104 bands, k·p interpolation between the k-points): 65 s on 4 vCPUs (AMD EPYC)."]}}